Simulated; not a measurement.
{"formula": "DyAsO4", "space_group": "I4_1/amd", "property": "refractive index and optical absorption", "method": {"name": "r²SCAN by independent particles, moved to HSE06's gap, without excitons, local fields, phonons or spin–orbit coupling", "program": "our DFT code"}, "notes": ["The 4f electrons of Dy are held in the core, so every transition from or to them is missing, and the real crystal can absorb light below these onsets.", "The onsets share the error of HSE06's gap. In our tests on 19 crystals other than halides to which it gave over 6 eV, HSE06 missed the measured gap, mostly an edge of absorption, by 0.65 eV on average, and was usually too narrow.", "The remaining notes are on the crystal's structure and ground state.", "Dy is calculated as trivalent, with its 4f electrons held in the core, so their moment and levels are left out. Its PAW file is pslibrary's, regenerated with an added f projector that was set by agreement with VASP.", "The gap in r²SCAN is usually too narrow, but the 4f levels that are left out, above all Pr's and Tb's, can really lie inside a wide gap, and make the real one narrower still."], "structure": {"origin_choice": 2, "cell": {"a": 7.058, "c": 6.285}, "sites": [["Dy", "4a", 0, 0.75, 0.125], ["As", "4b", 0, 0.25, 0.375], ["O", "16h", 0, 0.0684, 0.2005]], "relaxed_in": "r²SCAN", "starting_structure": "a measured one from the Crystallography Open Database"}, "values": {"refractive_index_at_long_wavelengths": 1.79, "electronic_permittivity": 3.21, "refractive_index_at_589_nm": 1.81, "refractive_index_at_589_nm_by_polarisation": {"across c": 1.78, "along c": 1.87}, "birefringence_at_long_wavelengths": 0.09, "birefringence_at_589_nm": 0.093, "abbe_number": 58, "onset_of_direct_absorption_at_1_per_μm_eV": 6.42, "onset_above_band_gap_eV": 0.34, "onset_of_direct_absorption_at_10_per_μm_eV": 7.23, "direct_absorption_at_589_nm_per_μm": 0, "efficiency_of_an_ideal_solar_cell_0.5_μm_thick_by_direct_absorption_percent": 0.0}, "ground_state": {"method": "r²SCAN", "program": "our DFT code", "energy_above_hull_meV_per_atom": 0, "magnetic_order_without_4f_moments": "none"}, "notes_on_the_results": {"notes": ["Every transition is moved up by 1.25 eV, which makes the least direct gap 6.08 eV, as in HSE06. That is also its band gap.", "The transition across r²SCAN's least direct gap, at Γ, is forbidden or nearly so: its Kane energy 2|p|²/m is under 0.01 eV. The first transition at that point whose mean Kane energy is 1 eV or more lies 0.32 eV higher.", "Direct absorption that is under 1 per μm, but can still matter in a thick piece, begins at the least direct gap of 6.08 eV.", "Some polarisation reaches 1 per μm at 6.40 eV, and at 6.54 eV all of them do, a spread of 0.14 eV. By axis, it is first reached at 6.40 eV across c and 6.54 eV along c.", "Up to 13 eV, the mean ε₂, smoothed, has peaks of 4.9 at 10.2 eV and 4.4 at 11.9 eV."], "on_the_method": {"known_error": "We have no test with 4f electrons held in the core, and in our tests on 54 other crystals with direct gaps over 1.2 eV, it missed the refractive index measured below the gap by 3% on average."}}, "run_times": {"this_property": ["Our DFT code, HSE06 single point with band energies (12 atoms, 32 k-points, bands at 2 k-points): 25 s on 16 vCPUs (AMD EPYC).", "Our DFT code, r²SCAN single point with independent-particle optics, 2 runs (12 atoms, 5×5×5 k-mesh): 9 s (1 k-point for the optics, 33 empty bands) and 85 s (45 empty bands) on 4 vCPUs (AMD EPYC).", "Together these used 13 vCPU-minutes."]}}